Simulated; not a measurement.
{"formula": "Ca2Bi2Se5", "space_group": "P-3m1", "property": "point defect", "of": {"defect": "Er on Ca's site"}, "method": {"name": "HSE06 supercell at one k-point, with the atoms held where r²SCAN+rVV10 left them after a search in PBEsol, and corrected for its size, with the 4f electrons of Er held in the core, as many as Er³⁺ has", "program": "VASP 6.6.1, with our DFT code for the band gap and the permittivities, and pydefect 0.10.1 for the correction", "known_error": "This sort of defect wasn't checked systematically, but donors' levels deeper than 0.1 eV were 0.3 eV from measured ones on average, and anion vacancies' 0.5 eV; any level at which the 4f shell of Er gains or loses an electron is missing, and so is any charge that needs one."}, "notes": ["Charges from +1 to −1 were calculated, in a supercell of 63 atoms whose images lie 11.0 Å apart. There, at one mean-value k-point, away from Γ, VASP relaxed ten defect structures with PBEsol, and then, with r²SCAN+rVV10, the best at each charge that the defect held. A relaxation stops, often at its first step in the second functional, once it is predicted to gain under 4 meV more in the first or 8 meV in the second, and that gain is counted. One that runs out of steps may have up to 50 meV left. The size correction (after Kumagai and Oba) uses a static permittivity of 12 to 37 by axis.", "Only the nearest neighbours are listed, so longer bonds may be left out.", "A shallow level's depth isn't the hybrid's own, since the model takes its mass and permittivity from the study in r²SCAN.", "The remaining notes are on the crystal's structure and ground state.", "The ground state's two gaps alone don't show whether spin–orbit coupling has inverted the bands.", "Without spin–orbit coupling, the gap in r²SCAN+rVV10 of a compound of Pb, Bi or Po can be far wider than the real one, as it is in PbTe and Bi₂Te₃.", "With spin–orbit coupling a gap in r²SCAN+rVV10 is usually too narrow, unless the bands are inverted, so it needn't be nearer the real one than the gap without."], "caution": "Some of these results are doubtful; see the notes after them.", "values": {"host_band_gap_eV": 1.44, "stable_charges": [1, 0], "transition_levels": [{"charges": "+1/0", "above_valence_band_eV": 1.44, "below_conduction_band_eV": 0.0, "kind": "shallow donor"}]}, "structure": {"cell": {"a": 4.163, "c": 16.638}, "sites": [["Ca", "2d", "1/3", "2/3", 0.1027], ["Bi", "2c", 0, 0, 0.3227], ["Se", "1a", 0, 0, 0], ["Se", "2d", "1/3", "2/3", 0.4147], ["Se", "2d", "1/3", "2/3", 0.7955]], "relaxed_in": "r²SCAN+rVV10", "starting_structure": "a calculated one, made by putting other elements into a structure from the Materials Project or the Crystallography Open Database and relaxing it with the learned potential PET-OMat"}, "ground_state": {"method": "r²SCAN+rVV10", "program": "our DFT code", "energy_above_hull_meV_per_atom": 15, "magnetic_order": "none"}, "notes_on_the_results": {"notes": ["VASP then ran HSE06 on two of the defect's structures and on the perfect cell, with the atoms held. Those are the states that were stable in r²SCAN or might become so, and the hybrid hasn't tested any other charge. The valence-band top is the perfect cell's highest level, moved by r²SCAN's step from its k-point to the true top, and the gap of 1.4 eV is HSE06's by our DFT code. These values leave out spin–orbit coupling, which narrows the ground state's gap by 0.69 eV.", "As the Fermi level rises through the gap, the defect's charge goes from +1 to 0. (+1/0) is shallow: no deeper state of its electron was found, and a hydrogen-like model with a calculated band mass of 0.28 free-electron masses binds it by under 0.01 eV. No negative state was found to be stable in the gap.", "Counting from the valence-band top, the study from r²SCAN+rVV10's energies, in the same gap, has (+1/0) shallow, under 0.01 eV from the conduction-band bottom by a hydrogen-like model.", "At a charge of +1, it has 6 Se at 2.85 Å, where Ca had 6 Se at 2.94 Å.", "In HSE06 some of the charge is in a band at a charge of 0, so that state is left out.", "The 4f electrons of Er are held in the core, so any band edge, level or trapping that they would bring is left out. At a charge of −1 the extra electrons spread widely from each of the search's usual starting structures that settled in PBEsol, whose conduction band lies too low. So four distorted starting structures were relaxed again at a k-point where that band lies 0.30 eV higher. None gave a settled structure with those electrons localised in the gap. A DX centre isn't ruled out.", "These further numbers aren't settled. A state at a charge of 0 isn't counted, since some of the charge is in a band. If it is counted, then by HSE06's own states, at +1 and 0, (+1/0) lies 0.35 eV inside the conduction band. The energy of so spread an electron depends on the cell. At its one k-point, the perfect crystal's lowest empty level lies 0.49 eV above the conduction-band bottom, and the electron gains up to 0.07 eV by exchange with itself."]}, "run_times": {"this_property": ["Our DFT code, r²SCAN single point, 2 runs (9 atoms): 6 s (36 k-points) and 13 s (225 k-points) on 4 vCPUs (AMD EPYC).", "Our DFT code, r²SCAN single point with band energies, 2 runs (9 atoms, 36 k-points): 7 s (bands at 5 k-points) and 18 s (bands at 59 k-points) on 4 vCPUs (AMD EPYC).", "Our DFT code, HSE06 single point (9 atoms, 98 k-points): 47 s on 16 vCPUs (AMD EPYC).", "Our DFT code, r²SCAN single point with band energies (9 atoms, 98 k-points, bands at 4 k-points): 9 s on 4 vCPUs (AMD EPYC).", "Our DFT code, r²SCAN DFPT Γ-point phonons, permittivity and Born charges with their ground state (9 atoms, 144 k-points, further k-points of its own for the field's response): 55 s on 16 vCPUs (AMD EPYC).", "pydefect, finite-size charge corrections, 13 runs: 2 to 4 s each on 4 vCPUs (AMD EPYC), summing to 39 s.", "Its runs, timed or not, include those on the perfect crystal, and the semilocal search for the defect's structures."]}}